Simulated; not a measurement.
{"formula": "Pb3CuGe5O14", "space_group": "C2/c", "property": "effective masses", "method": {"name": "r²SCAN without spin–orbit coupling or phonons, as the bare bands' conductivity masses, averaged over each edge's carriers at 300 K", "program": "The DFT code and BoltzTraP2 26.3.1"}, "notes": ["A carrier's mass is the harmonic mean over directions.", "The distance to the next band is the least at one k-point, among the states within 0.1 eV of the edge.", "A density-of-states mass is that of one band with both spins which would hold as many carriers.", "Spin–orbit coupling on its heavy atoms can change the masses markedly.", "The moments are held in their order, which a real crystal may have lost at 300 K. Another order, even of nearly the same energy, can halve or double a heavy mass.", "Values are capped at 50 mₑ. A heavier mass is only rough, and the interpolation's noise can make it far too light.", "Coordinates of k are in the reciprocal axes of the conventional cell.", "The remaining notes are on the crystal's structure and ground state.", "r²SCAN binds monovalent Cu in oxides too weakly against divalent Cu and the metal, by about 0.1 eV for each Cu atom in our test against measurement. So it makes Cu₂O unstable against CuO and Cu, though the real one is stable.", "r²SCAN can choose the wrong magnetic order, or give one to a crystal that really has none."], "caution": "Some of these results are doubtful; see the notes after them.", "values": {"electron_mass_mₑ": 20, "electron_masses_by_direction_mₑ": {"at 5° from c": 15, "at 5° from the normal to the bc plane": 20, "along b": 31}, "electron_density_of_states_mass_mₑ": 7.4, "effective_density_of_conduction_states_at_300_K_per_cm3": 5e+20, "conduction_bottom_at": "near k = (1.05, 0, −0.26)", "distance_to_the_next_conduction_band_of_its_spin_eV": 0.0, "distance_to_the_conduction_bottom_of_the_other_spin_eV": 0.94, "hole_mass_mₑ": 9.3, "hole_masses_by_direction_mₑ": {"along b": 5.9, "at 7° from c": 7.1, "at 7° from the normal to the bc plane": "over 50"}, "hole_density_of_states_mass_mₑ": 5.7, "effective_density_of_valence_states_at_300_K_per_cm3": 3.4e+20, "valence_top_at": "zone-boundary point k = (0.5, 0.5, 0)", "distance_to_the_next_valence_band_of_its_spin_eV": 0.0, "distance_to_the_valence_top_of_the_other_spin_eV": 0.19}, "structure": {"cell": {"a": 18.002, "b": 8.168, "c": 10.423, "beta": 124.29}, "sites": [["Pb", "4e", 0, 0.3512, 0.25], ["Pb", "8f", 0.1861, 0.0316, 0.4381], ["Cu", "4a", 0, 0, 0], ["Ge", "4e", 0, 0.7856, 0.25], ["Ge", "8f", 0.1237, 0.2948, 0.6537], ["Ge", "8f", 0.1623, 0.3182, 0.1326], ["O", "8f", 0.0548, 0.3806, 0.7056], ["O", "8f", 0.0637, 0.0654, 0.7133], ["O", "8f", 0.0767, 0.1707, 0.4872], ["O", "8f", 0.0977, 0.1966, 0.9677], ["O", "8f", 0.1505, 0.2725, 0.2814], ["O", "8f", 0.153, 0.4706, 0.5861], ["O", "8f", 0.2267, 0.2228, 0.8178]], "relaxed_in": "r²SCAN", "starting_structure": "a calculated one from the Materials Project"}, "ground_state": {"method": "r²SCAN", "program": "dft", "energy_above_hull_meV_per_atom": 4, "magnetic_order": "ferromagnetic", "kind_of_order_is_decided_in_this_method": false}, "notes_on_the_results": {"notes": ["Holes, whose edge lies at the zone-boundary point k = (0.5, 0.5, 0): 5.87 mₑ along b, 7.09 at 7° from c and 80 at 7° from the normal to the bc plane, with a harmonic mean of 9.26. Their density-of-states mass, that of one band with both spins which would hold as many carriers as all their valleys do, is 5.73 mₑ. At the edge's own wavevector, the next band of its spin lies 0.10 eV lower. Among the states within 0.1 eV of the edge, that vertical distance falls to zero. The other spin's edge lies about 0.19 eV lower.", "HSE06 puts the conduction bottom at zone-boundary point k = (1, 0, 0), so the electrons' masses may differ from these.", "HSE06 puts the valence top at Γ, so the holes' masses may differ from these.", "The gap of these bands, 1.81 eV, is well under HSE06's, 3.69, but HSE06 can overstate the gaps of such compounds, so either may be the nearer.", "The remaining notes are on the crystal's structure and ground state.", "The magnetic order is undecided, since the lowest states are too close to rank with confidence.", "Without a U, the gap in r²SCAN of a compound with moments on an open d shell can be several times too narrow."], "on_the_method": {"known_error": "We have no test on magnets or on bands as narrow as its electrons' and holes', whose masses depend strongly on the functional, and whose real carriers often hop as small polarons."}}, "run_times": {"this_property": ["r²SCAN single point with band energies, 8 runs (46 atoms, 72 k-points, spin-polarised): from 46 s (bands at 1 k-point) to 4.0 min (bands at 160 k-points) on 16 vCPUs (AMD EPYC), summing to 20 min.", "BoltzTraP2, band interpolation and Boltzmann transport (46 atoms, 7 bands, 199 irreducible k-points): 3 s on 4 vCPUs (AMD EPYC).", "Together these used 5.5 vCPU-hours."]}}